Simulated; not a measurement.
{"formula": "Bi2I4O13", "space_group": "P2_12_12_1", "property": "relaxed structure and ground state", "method": {"name": "revPBE", "program": "dft", "in_general": "The crystal is relaxed with density functional theory in a plane-wave PAW code, using revPBE, a GGA functional, with spin. DFT starts from a learned potential's guess (PET-MAD or PET-OMat) where that lies near the starting structure, and from the starting structure too where the guess goes far. A few collinear magnetic orders are tried wherever a moment survives, and the relaxation keeps the starting symmetry unless such an order lowers it. All this is at 0 K, for perfectly ordered crystals, without zero-point energy, spin–orbit coupling, a Hubbard U or long-range dispersion forces.", "caveats": ["Spin–orbit coupling, which is left out, may narrow this gap. In our tests on 266 insulators with bismuth, pooled over methods from PBE and r²SCAN to hybrids and G₀W₀, it took 0.45 eV off the gap in the median, and up to 1.7."]}, "values": {"volume_Å3_per_atom": 18.62, "density_g_per_cm3": 5.32, "formation_energy_eV_per_atom": -0.42, "band_gap_eV": 3.21, "least_direct_gap_eV": 3.22, "magnetic_order": "none"}, "structure": {"cell": {"a": 6.32, "b": 12.8, "c": 17.496}, "sites": [["Bi", "4a", 0.1956, 0.1449, 0.1706], ["Bi", "4a", 0.2069, 0.5194, 0.2049], ["I", "4a", 0.0412, 0.1367, 0.9693], ["I", "4a", 0.0926, 0.5504, 0.9178], ["I", "4a", 0.1592, 0.8305, 0.2432], ["I", "4a", 0.2441, 0.8296, 0.8991], ["O", "4a", 0.0332, 0.0754, 0.393], ["O", "4a", 0.0642, 0.5105, 0.561], ["O", "4a", 0.0397, 0.6288, 0.4264], ["O", "4a", 0.0542, 0.1729, 0.5733], ["O", "4a", 0.0828, 0.5268, 0.813], ["O", "4a", 0.1196, 0.957, 0.5605], ["O", "4a", 0.0921, 0.3395, 0.199], ["O", "4a", 0.1092, 0.8479, 0.8066], ["O", "4a", 0.1103, 0.2925, 0.3836], ["O", "4a", 0.075, 0.9896, 0.2225], ["O", "4a", 0.1449, 0.1488, 0.8169], ["O", "4a", 0.1169, 0.6746, 0.2648], ["O", "4a", 0.1718, 0.7246, 0.5587]], "relaxed_in": "revPBE", "starting_structure": "a measured one from the Crystallography Open Database", "before_relaxation": {"space_group": "P2_12_12_1", "cell": {"a": 5.683, "b": 12.394, "c": 16.849}, "sites": [["Bi", "4a", 0.216, 0.1559, 0.175], ["Bi", "4a", 0.2277, 0.5123, 0.2027], ["I", "4a", 0.0604, 0.1405, 0.97], ["I", "4a", 0.1202, 0.547, 0.9276], ["I", "4a", 0.1887, 0.8279, 0.2353], ["I", "4a", 0.236, 0.8325, 0.9115], ["O", "4a", 0.0286, 0.0683, 0.3987], ["O", "4a", 0.0369, 0.5066, 0.5579], ["O", "4a", 0.0416, 0.632, 0.4238], ["O", "4a", 0.0634, 0.1642, 0.5576], ["O", "4a", 0.0818, 0.537, 0.8196], ["O", "4a", 0.0861, 0.9418, 0.5498], ["O", "4a", 0.0867, 0.3312, 0.2025], ["O", "4a", 0.0867, 0.8439, 0.8164], ["O", "4a", 0.0963, 0.2881, 0.3918], ["O", "4a", 0.0968, 0.9816, 0.2249], ["O", "4a", 0.1012, 0.1552, 0.8149], ["O", "4a", 0.1296, 0.6646, 0.2623], ["O", "4a", 0.1964, 0.7158, 0.5593]]}}, "measured": ["Measured at 163 K: a = 5.683 Å, b = 12.394 Å and c = 16.849 Å (Cao et al., Inorganic Chemistry, 2011; COD 4327180). The relaxed volume is 19.3% larger. In the measured cell, the relaxed fractional coordinates put the farthest atom 0.32 Å from its measured place. One Bi atom's 7 nearest O in the measured crystal lie at a mean of 2.44 Å, and in the relaxed one the same atoms lie at a mean of 2.50 Å. Either the calculation or the measurement may be at fault, since published coordinates are often much less sure than the cell."], "notes_on_the_results": {"notes": ["Relaxed Bi₂I₄O₁₃: space group P2_12_12_1, 76 atoms in the primitive cell, 18.62 Å³ per atom, 5.32 g/cm³", "Neighbours: Bi1 has 7 O (3 at 2.27 to 2.31 and 4 at 2.60 to 2.71 Å). Bi2 has 6 O (5 at 2.22 to 2.42 and 1 at 2.93 Å) [1 more O at 3.06 Å]. I1, I2 and I4 have 3 O at 1.82 to 1.90 Å [IO₃ trigonal pyramid]. I3 has 4 O at 1.81 to 2.14 Å. O1, O3 and O5 have 1 I at 1.86 to 1.90 Å and 1 Bi at 2.27 to 2.40 Å (I–O–Bi 123 to 143°). O2, O8 and O13 have 1 I at 1.82 to 1.84 Å and 1 Bi at 2.68 to 2.93 Å (I–O–Bi 123 to 144°). O4, O9 and O11 have 1 I at 1.81 to 1.83 Å. O6 has 1 I at 1.84 Å and 1 Bi at 2.60 Å (I–O–Bi 120°). O7 has 1 I at 1.89 Å and 2 Bi at 2.42 and 2.62 Å. O10 and O12 have 1 I at 2.05 to 2.14 Å and 2 Bi at 2.22 to 2.32 Å. The shortest Bi–Bi distance is 3.71 Å.", "The strongest bonds, judged by their lengths, form layers, and the shortest contact between those is Bi–O at 2.71 Å.", "Formation energy: −0.420 eV per atom, from rhombohedral Bi (space group R-3m), solid I₂ (space group Cmce) and O₂ molecules.", "Magnetism: no moments survive from a start with parallel spins.", "Band gap (revPBE): 3.21 eV, indirect, from a point near k = (0.4, 0, 0) to Γ. The least direct gap is 3.22 eV, at Γ. Spin–orbit coupling, which is left out, may narrow this gap. In our tests on 266 insulators with bismuth, pooled over methods from PBE and r²SCAN to hybrids and G₀W₀, it took 0.45 eV off the gap in the median, and up to 1.7. Here k is in the reciprocal axes of the conventional cell."]}, "run_times": {"this_calculation": ["The learned potential PET-MAD, first guess at the structure, which DFT may not use (76 atoms): 23 s on 4 vCPUs (AMD EPYC).", "revPBE single point (76 atoms, 8 k-points, spin-polarised): 53 s on 16 vCPUs (AMD EPYC).", "revPBE relaxation, 3 runs (76 atoms): from 24 s (8 k-points, 2 steps) to 2.0 min (8 k-points, 15 steps) on 16 vCPUs (AMD EPYC), summing to 3.7 min.", "revPBE single point with band energies, 2 runs (76 atoms, 8 k-points): 55 s (bands at 15 k-points) and 71 s (bands at 25 k-points) on 16 vCPUs (Intel Xeon).", "Together these used 1.8 vCPU-hours."]}}